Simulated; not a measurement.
{"formula": "Sr2PdAgN", "space_group": "P4/mmm", "property": "Bader charges", "method": {"name": "r²SCAN, with Bader's analysis of the density", "program": "our DFT code", "known_error": "In our tests on over 100 crystals, our DFT code's and VASP's mean charges of an element differed by 0.01 e in the median, and by about 0.3 e at most, in perchlorates, where our DFT code's match a calculation with all the electrons."}, "notes": ["A Bader charge is not an oxidation state: in a salt it's usually smaller, and in an alloy it also counts how the atoms share the space.", "Our own script averages the atoms' charges, and gives any maximum of the density on a bond between two like atoms of a non-metal or metalloid to those atoms.", "Electrons between the atoms, as in an electride, count as an atom's unless the density has a maximum there."], "caution": "The crystal's structure or ground state is in some doubt; see the notes after the results.", "values": {"mean_charges_e": {"Sr": 1.38, "Pd": -0.3, "Ag": -1.04, "N": -1.41}, "mean_basin_volumes_Å3": {"Sr": 19.2, "Pd": 25.6, "Ag": 34.4, "N": 14.1}}, "structure": {"cell": {"a": 5.309, "c": 3.99}, "sites": [["Sr", "2e", 0, 0.5, 0.5], ["Pd", "1a", 0, 0, 0], ["Ag", "1c", 0.5, 0.5, 0], ["N", "1b", 0, 0, 0.5]], "relaxed_in": "r²SCAN", "starting_structure": "a calculated one from the Alexandria database"}, "ground_state": {"method": "r²SCAN", "program": "our DFT code", "energy_above_hull_meV_per_atom": 105, "magnetic_order": "antiferromagnetic", "kind_of_order_is_decided_in_this_method": false}, "notes_on_the_results": {"notes": ["The remaining notes are on the crystal's structure and ground state.", "The magnetic order is undecided, since the lowest states are too close to rank with confidence. Only some starts reach its moments, and DFT often gives such a metal moments that the real one lacks, so this one's may not be real."]}, "run_times": {"this_property": ["Our DFT code, r²SCAN single point with Bader charges (10 atoms, 400 k-points, spin-polarised): 19 s on 16 vCPUs (AMD EPYC)."]}}